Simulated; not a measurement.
{"film": "amorphous In–Ga–Zn oxide (In:Ga:Zn = 2:1:1)", "defect": "two H in an oxygen vacancy", "series": "Pairs of H in oxygen vacancies in amorphous In–Ga–Zn oxide (In:Ga:Zn = 2:1:1), from site to site", "method": "Plane-wave PAW DFT in our DFT code, at the one k-point (¼, ¼, ¼) and at the film's own fixed lattice. r²SCAN found the structures, with the middle of a smooth cutoff at 330 eV in the searches and then at 540 eV. HSE06, DD-PBE0 and HISS are single points at those structures, at 510 eV. DD-PBE0 has 1/ε∞ = 0.267 of exact exchange, by the film's calculated ε∞, and HISS is a double range-separated hybrid. An even number of electrons was relaxed without spin, and then tested for a lower magnetic state in r²SCAN, but in the hybrids only at saddles with a narrow gap. \"HSE06, relaxed\" is no single point, but has each structure converged again in HSE06. At each charge DFT relaxed starting structures about the site, and for a full shell that stayed there a learned potential proposed more. The lowest form at the site was taken, which needn't be the lowest in the cell. Where hops were searched, it then settled, step by step, into any lower minimum that it reaches with its electrons kept, either over less than 0.2 eV or, if that minimum is no hop away, by a way no higher than its lowest hop. Values are for the settled form unless they say otherwise. At charge 0 only forms with both H on metals were searched, and others may lie lower. At +2, which was searched less widely, the pair is H₂, or one H on metal with a hydroxyl near it. A formation energy has the Fermi level at the conduction edge, counts O from ½O₂ and H from ½H₂ at rest, and has Kumagai and Oba's correction for a charge's images. A level (q/q′) is the Fermi level at which those charges tie. Levels are counted from the same method's conduction edge in the perfect cell, with its atoms at rest, so a negative one is in the gap and a positive one in the band. That edge is at Γ, from a 2×2×2 mesh. Electrons that spread over more than a quarter of the atoms are the band's, and give no value. Atoms' shares and charges, lengths and harmonic wavenumbers are r²SCAN's. A free energy adds the ideal gas and three modes for each atom that comes or goes, and no other change in the film's vibrations or edges. To see whether the glass itself had relaxed, each full shell's form was undone, with any missing O put back in the best of up to 25 holes. A form one hop away wasn't, and may include such a gain. It's the end of one of the lowest few hops, and others may end lower. In, Ga and Zn count as bonded to O within 2.65, 2.35 and 2.5 Å, and to H within 2.45, 2.2 and 2.25. A bond to O is broken or made if it passes that by 0.15 Å on both sides. Coordinates are in Å from the O, the vacant site, the H or the middle of two H.", "film's_making": "The film is modelled by 8 cubic, periodic and stoichiometric cells of 171 atoms, with no surface and no hydrogen of their own. A learned potential cooled each from a melt, at 10 K/ps from 1,900 to 700 K, at no pressure. r²SCAN relaxed the cells to zero pressure, though a cube keeps a shear stress of about 1 GPa, and aged them: it put a vacancy (neutral, and +2) or a proton at each O, or a hydride beside each metal atom, relaxed, undid that and relaxed again, and kept any form that was over 0.04 eV lower with no O–O or metal–metal bond. A wider search can still find lower ones. A sputtered or ALD film isn't made so, and its structure may differ.", "known_errors": "At 34 sites r²SCAN's search was repeated with twice the effort and another seed. Of their 60 forms, 49 kept their energy within 0.05 eV. Seven came out lower, by up to 0.4 eV (about 30% of r²SCAN's gap), and four higher, by up to 0.75. Forms in five compositions were relaxed again in cells eight times as large, in r²SCAN at the lower cutoff and with no new search. Some bare vacancies then gave their electrons to the band, and fell by 0.4 to 1.5 eV (30% of r²SCAN's gap or more), so the small cell can hold forms that a film wouldn't. They were all three neutral ones whose filled level lay within 0.3 eV of the conduction edge, three of 13 from there to 0.7, and seven of nine at +1 within 0.6, but none of 13 deeper forms. With electrons kept at the defect, 39 levels moved by 0.05 eV (root mean square; 4% of that gap), and 81 formation energies by 0.06, but 20 others, in which more than five atoms move over 0.5 Å, by 0.18 (15%). At the same structures, 16 r²SCAN levels differed in VASP by 0.04 eV, and 40 formation energies by 0.07 (root mean squares; 3 and 5% of the gap). From each method's conduction edge, 29 levels lay on average 0.57 eV higher in r²SCAN than in the RPA with G₀W₀'s edge, and 0.40 higher in HSE06 (19 and 14% of G₀W₀'s gap). DD-PBE0's and HISS's differed from the RPA's by 2 and 5% of it (root mean squares), though their gaps are 17% wider.", "lab_check": "We found no measured thermodynamic level or formation energy of this defect in an amorphous film, so those and their trends with composition are unchecked. HSE06's gap of amorphous InGaZnO₄ is 21% under measured ones, and DD-PBE0's and HISS's are 8 to 9% over.", "cell": {"atoms": "In36 Ga18 Zn18 O99", "side_Å": 12.94, "film's_density_g/cm³": 6.1}, "site": "cell 8, site 147 (InGa2Zn), an O that was chosen at random, apart from its cell's others", "that_O_in_the_perfect_film": {"its_metals_(and_how_many_O_each_has)": "Ga at 1.86 Å (5 O), Ga at 1.88 Å (5 O), Zn at 2.10 Å (4 O), In at 2.14 Å (6 O)", "Bader_charge_e": -1.32, "electron's_potential_energy_over_the_mean_at_O_eV": -0.79, "atoms_within_3.5_Å_xyz": "O 0.00 0.00 0.00; Ga 1.17 0.59 1.32; Ga -0.09 -1.84 -0.35; Zn -1.80 -0.06 1.07; In 0.41 1.59 -1.37; O -0.86 1.01 2.35; O 1.30 2.34 0.52; O -1.51 -2.00 1.19; O 2.77 -0.02 0.50; O -1.69 -1.76 -1.40; O -0.80 0.70 -2.81; O 0.84 -2.08 -2.08; O 1.40 -2.70 0.44; O -3.18 0.46 -0.22; O 1.64 -0.30 2.84; O -1.48 2.98 -0.31; O 2.33 1.04 -2.28"}, "cell's_gap_eV": {"r²SCAN": 1.18, "HSE06": 2.25, "DD-PBE0": 3.1, "HISS": 3.16, "HSE06, relaxed": 2.33}, "calculated_static_permittivity_in_the_correction": 13.8, "charges": [{"charge": "+2", "starting_structures": "31, of which 1 went to another place or bonding", "hydrogen_is": "one H on metal and a hydroxyl", "hydrogen": [{"nearest_O_Å": 2.467, "its_metals": "Ga at 1.79 Å (4 O), Zn at 1.99 Å (3 O), In at 2.07 Å (4 O)", "other_H_Å": 2.279, "Bader_charge_e": -0.5}, {"nearest_O_Å": 0.973, "next_O_Å": 2.26, "between_those_O_Å": 3.13, "nearest_O's_metals": "In at 2.18 Å (5 O), In at 2.30 Å (6 O), In at 2.31 Å (5 O)", "other_H_Å": 2.279, "Bader_charge_e": 0.58}], "from_the_chosen_site_Å": 1.07, "film's_change": {"furthest_move": "Ga by 1.29 Å", "move_over_0.5_Å": "2 Ga, 3 O and 3 Zn", "bonds_broken": "3 In–O, 2 Ga–O and 3 Zn–O", "bonds_made": "3 Ga–O and 4 Zn–O"}, "atoms_within_3.5_Å_xyz": "H -0.62 0.75 0.59; H 0.62 -0.75 -0.59; O 0.58 -1.34 -1.37; O 1.90 0.42 0.85; Ga 0.50 1.14 1.93; In -0.02 2.23 -0.72; O -1.88 -1.67 -0.35; Ga -0.84 -2.26 1.04; O -1.30 1.30 -2.06; O 0.88 -2.24 1.53; Zn -2.29 0.50 1.64; O 1.82 1.68 -1.74; In -1.35 -1.68 -2.33; O 0.77 2.94 1.16; In 1.41 0.02 -3.03; O -2.16 -1.39 2.16; O -1.18 1.48 2.88", "H's_wavenumbers_cm⁻¹": [3602, 1221, 1035, 881, 802, 766], "formation_energy_eV": {"r²SCAN": 3.11, "HSE06": 3.29, "DD-PBE0": 4.06, "HISS": 4.42, "HSE06, relaxed": 3.35}, "of_which_the_images'_correction_in_r²SCAN_eV": 0.28, "to_add_for_a_free_energy_eV": {"note": "Those two gases can't be in equilibrium together. In H₂, water sets a far lower potential for O, which wasn't calculated."}}, {"charge": "+1", "starting_structures": "2, of which 1 trapped their charge elsewhere in the film and 1 gave electrons to the conduction band", "no_form": "r²SCAN found none here, and the hybrids weren't tried."}, {"charge": "0", "starting_structures": "39", "hydrogen_is": "two H on metals", "hydrogen": [{"nearest_O_Å": 2.462, "its_metals": "Zn at 1.85 Å (4 O), Ga at 1.87 Å (4 O), In at 1.97 Å (4 O)", "other_H_Å": 2.699, "Bader_charge_e": -0.49}, {"nearest_O_Å": 2.424, "its_metals": "In at 1.79 Å (5 O), In at 1.86 Å (4 O)", "other_H_Å": 2.699, "Bader_charge_e": -0.41}], "from_the_chosen_site_Å": 1.54, "film's_change": {"furthest_move": "Ga by 1.38 Å", "move_over_0.5_Å": "2 Ga, 3 O and 3 Zn", "bonds_broken": "3 In–O, 2 Ga–O and 3 Zn–O", "bonds_made": "3 Ga–O and 5 Zn–O"}, "atoms_within_3.5_Å_xyz": "H -0.24 0.57 1.20; H 0.24 -0.57 -1.20; In 0.28 2.03 -0.02; O -1.20 1.44 -1.32; O -2.17 -1.00 0.22; In -1.06 -1.90 -1.30; O 0.36 -2.59 0.13; Zn -1.86 0.22 2.01; In 1.58 -0.12 -2.29; O 2.15 1.55 -0.97; O 2.26 0.19 1.72; Ga 0.84 0.92 2.69; Ga -0.28 -2.61 1.80; In -3.04 0.56 -1.08; O 3.03 -1.20 -0.98; O 1.06 2.72 1.90", "H's_wavenumbers_cm⁻¹": [1783, 1228, 1112, 908, 808, 630], "formation_energy_eV": {"r²SCAN": 4.84, "HSE06": 4.65, "DD-PBE0": 4.66, "HISS": 4.87, "HSE06, relaxed": 4.65}, "a_lower_form_one_hop_away": {"hop": "H moves among the metals", "barrier_in_r²SCAN_eV": 0.63, "formation_energy_eV": {"r²SCAN": 4.75, "HSE06": 4.64, "DD-PBE0": 4.66, "HISS": 4.99, "HSE06, relaxed": 4.64}}, "to_add_for_a_free_energy_eV": {"note": "Those two gases can't be in equilibrium together. In H₂, water sets a far lower potential for O, which wasn't calculated."}}], "level_(+2/0)_from_the_conduction_edge_eV": {"r²SCAN": 0.86, "HSE06": 0.68, "DD-PBE0": 0.3, "HISS": 0.23, "HSE06, relaxed": 0.65}, "that_level_with_the_lower_forms_one_hop_away_eV": {"r²SCAN": 0.82, "HSE06": 0.67, "DD-PBE0": 0.3, "HISS": 0.28, "HSE06, relaxed": 0.64}, "stable_charge_at_the_conduction_edge,_before_any_hop": {"r²SCAN": "+2", "HSE06": "+2", "DD-PBE0": "+2", "HISS": "+2", "HSE06, relaxed": "+2"}, "those_methods_agree_on_it": true, "formation_energy_of_this_site's_vacancy_with_no_H,_before_any_settling_elsewhere,_by_charge_eV": {"+2": {"r²SCAN": 4.04, "HSE06": 4.29, "DD-PBE0": 5.07, "HISS": 5.5, "HSE06, relaxed": 4.33}, "0": {"r²SCAN": 4.29, "HSE06": 4.1, "DD-PBE0": 4.15, "HISS": 4.56, "HSE06, relaxed": 4.09}}, "energy_of_filling_it_from_H₂,_for_each_H,_with_electrons_at_the_conduction_edge_eV": {"from charge 0 to 0": {"r²SCAN": 0.27, "HSE06": 0.28, "DD-PBE0": 0.26, "HISS": 0.16, "HSE06, relaxed": 0.28}, "from charge +2 to 0": {"r²SCAN": 0.4, "HSE06": 0.18, "DD-PBE0": -0.21, "HISS": -0.32, "HSE06, relaxed": 0.16}}, "repeats": [{"method": "Exact exchange with RPA correlation in our DFT code, on r²SCAN's orbitals, with a screening cutoff of 200 eV and at the same k-point and structures. The program warns of so coarse a mesh, but in one InGaZnO₄ cell a 2×2×2 one moved a level and two barriers by under 0.01 eV (about 1% of a barrier). The gap and the edge are G₀W₀'s, on r²SCAN, with a 2×2×2 mesh and a screening cutoff of 100 eV, and the images' correction is r²SCAN's.", "cell's_gap_eV": 2.64, "level_(+2/0)_from_the_conduction_edge_eV": 0.26}], "note_on_the_runs": "A run of rough relaxations has up to four, with the time of all and the steps of the longest.", "run_times": ["rough r²SCAN relaxations of a search, in our DFT code, 36 runs (171 to 172 atoms): 51 to 701 s each on 8 vCPUs (AMD EPYC, Intel Xeon).", "relaxations with a learned potential, and not DFT, 2 runs (172 atoms): 6 to 7 s each on one shared H100.", "r²SCAN relaxation and single point, in our DFT code, 5 runs (171 to 172 atoms): 218 to 314 s each on 8 vCPUs (AMD EPYC, Intel Xeon).", "single points in HSE06, DD-PBE0, HISS, with the search for lower states, in our DFT code, 3 runs (171 to 172 atoms): 41 to 63 s each on one H200.", "HSE06 relaxation and single point, in our DFT code, 2 runs (171 to 172 atoms): 29 to 31 s each on one H200.", "r²SCAN force constants by finite differences, in our DFT code, 3 runs (171 to 172 atoms): 293 to 693 s each on 8 vCPUs (AMD EPYC).", "HSE06 relaxation and single point, in our DFT code (172 atoms): 23 s on one H100.", "the molecule O₂ in each method, in our DFT code (2 atoms): 291 s on 8 vCPUs (AMD EPYC).", "the molecule H₂ in each method, in our DFT code (2 atoms): 179 s on 8 vCPUs (AMD EPYC).", "single point with r²SCAN, then GW, in our DFT code (171 atoms): 40 s on one H200.", "single point with r²SCAN, then the RPA, in our DFT code, 2 runs (172 atoms): 91 to 92 s each on one H200.", "single points in r²SCAN, HSE06, DD-PBE0, HISS, with the search for lower states, in our DFT code (171 atoms): 142 s on one H100.", "single points in HSE06, with the search for lower states, in our DFT code (171 atoms): 44 s on one H200."]}